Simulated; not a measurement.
{"material": "amorphous La₀.₉Ca₀.₁O₁.₄₅ on GaN", "family": "amorphous insulators on GaN and silicon carbide", "design": {"channel": "GaN", "host": "La", "guest": "Ca", "share": 0.1, "nitrogen": 0}, "what": "one cell of amorphous La₀.₉Ca₀.₁O₁.₄₅", "formula": "Ca4La34O55", "method": "Quenched from the melt with the learned potential PET-MAD, which also gave the vibrations, and relaxed with its cell in r²SCAN (our DFT code). The gap with vibrations is from one snapshot, so its difference from the gap at rest is noisy. A gap is at Γ. It passes over one filled level for every 20 anions, and up to as many empty ones that are spread over fewer than ten atoms. The optical permittivity is from r²SCAN in VASP.", "check_against_measurements": {"summary": "Barriers for holes were compared with 18 photoemission values from three groups, mostly of simple oxides on GaN. A change of insulator within one group's values was 0.63 eV off, against 1.03 eV for predicting no change, but among the metal oxides alone it was hardly better than predicting no change. Barriers for electrons failed the same check (1.6 eV off, no better than no change), and oxynitrides, the interface's own dipole and the other properties are unchecked.", "properties": {"barrier for holes": {"bar": "missed, with an error in a change of 0.63 eV, where 0.5 was allowed and predicting no change gives 1.03", "least_change_taken_as_resolved": "0.65 eV"}}, "failed": {"barrier for electrons": "an error in a change of 1.63 eV, against a bar of 0.50 and 1.60 for predicting no change"}}, "known_limit": "Against 12 measured cases on GaN and SiC, ten of this method's conduction edges were within about 0.8 eV, as often high as low. MgO's was about 3 eV too low, and that of an oxide of Al and Ti 1.5 eV too high. So a change in the barrier for electrons between insulators was no better than predicting none.", "caveats": ["By our own rule, a cell is partly crystallised if its cations' strongest Bragg peak is over half a perfect crystal's. Glassy ones have 0.15 to 0.4 of it, and some lie between.", "The hybrid's gaps of these glasses can miss those of real films by about 2 eV either way. Silica's is 9.9 eV against a measured 8.9 (Afanas'ev and Stesmans, 2000), and MgO's barriers on GaN are 2.3 eV for holes and 0.1 for electrons, against a measured 1.2 and 2.8 (Supardan and colleagues, 2019)."], "quench_ps": 13.8, "partly_crystallised": false, "density_g_cm3": 5.719, "optical_permittivity_zz": 4.042, "gap_ev": {"r2scan": 3.448, "hse06": 4.418, "dielectric_dependent_pbe0": 5.13, "dielectric_dependent_pbe0_with_vibrations": 4.939}, "cations": {"Ca": {"anions_around": 4.75, "median_bond_angstrom": 2.341}, "La": {"anions_around": 6.059, "median_bond_angstrom": 2.433}}, "largest_force_left_ev_angstrom": 0.039, "structure_from_learned_potential": {"lattice_angstrom": [[11.874, 0.0, 0.0], [0.0, 11.874, 0.0], [0.0, 0.0, 11.874]], "sites_fractional": [["O", 0.4827, 0.2439, 0.871], ["Ca", 0.3495, 0.3651, 0.9488], ["La", 0.6788, 0.4565, 0.5336], ["O", 0.3021, 0.9887, 0.2567], ["O", 0.8262, 0.8506, 0.6459], ["La", 0.6175, 0.2155, 0.0069], ["O", 0.0002, 0.8041, 0.436], ["O", 0.7236, 0.6022, 0.6759], ["La", 0.9456, 0.3594, 0.3845], ["La", 0.4105, 0.6416, 0.073], ["La", 0.5642, 0.8229, 0.9001], ["La", 0.4094, 0.0322, 0.4161], ["La", 0.4057, 0.3678, 0.2445], ["O", 0.9865, 0.3335, 0.5777], ["O", 0.2288, 0.2785, 0.8489], ["La", 0.8714, 0.2129, 0.6801], ["La", 0.8909, 0.6832, 0.7376], ["La", 0.9053, 0.1031, 0.1916], ["O", 0.995, 0.0005, 0.89], ["O", 0.9715, 0.0693, 0.5878], ["O", 0.5497, 0.4143, 0.6858], ["O", 0.2284, 0.9708, 0.4948], ["O", 0.5, 0.7862, 0.7167], ["La", 0.1108, 0.8793, 0.0302], ["O", 0.2474, 0.0199, 0.9868], ["La", 0.1162, 0.3998, 0.7392], ["La", 0.416, 0.0163, 0.0978], ["La", 0.8712, 0.6997, 0.0334], ["O", 0.7941, 0.5043, 0.3782], ["O", 0.478, 0.8479, 0.4659], ["La", 0.8707, 0.9416, 0.4773], ["O", 0.0442, 0.5284, 0.3524], ["La", 0.1886, 0.6783, 0.8283], ["La", 0.0632, 0.9396, 0.716], ["O", 0.302, 0.4777, 0.1076], ["La", 0.4424, 0.5874, 0.7055], ["O", 0.3526, 0.2206, 0.1128], ["O", 0.2376, 0.6904, 0.3193], ["La", 0.6894, 0.4743, 0.2054], ["O", 0.7447, 0.8002, 0.3995], ["O", 0.3114, 0.6661, 0.582], ["O", 0.7791, 0.0353, 0.3285], ["O", 0.7476, 0.7873, 0.8918], ["La", 0.1046, 0.1603, 0.9285], ["La", 0.6404, 0.7749, 0.5726], ["O", 0.9439, 0.523, 0.1217], ["O", 0.5878, 0.0095, 0.9731], ["O", 0.228, 0.7117, 0.0272], ["O", 0.4269, 0.1489, 0.6121], ["O", 0.7253, 0.2555, 0.5522], ["La", 0.6735, 0.8818, 0.2262], ["O", 0.0685, 0.5924, 0.6856], ["La", 0.1323, 0.5792, 0.1743], ["La", 0.6592, 0.2002, 0.3443], ["O", 0.8123, 0.1659, 0.0323], ["O", 0.8204, 0.9216, 0.1036], ["O", 0.0145, 0.7602, 0.8835], ["O", 0.7296, 0.1558, 0.8049], ["O", 0.7036, 0.4025, 0.0088], ["O", 0.0479, 0.189, 0.3574], ["O", 0.2263, 0.8506, 0.7596], ["Ca", 0.5837, 0.22, 0.7068], ["La", 0.4255, 0.6572, 0.3835], ["O", 0.5512, 0.359, 0.41], ["O", 0.8124, 0.2863, 0.2599], ["La", 0.8903, 0.6716, 0.3277], ["Ca", 0.3383, 0.1339, 0.7868], ["La", 0.1924, 0.1614, 0.2189], ["O", 0.1591, 0.1019, 0.7223], ["La", 0.1716, 0.5604, 0.4964], ["O", 0.2933, 0.5118, 0.8129], ["O", 0.5458, 0.6067, 0.5247], ["O", 0.075, 0.9959, 0.1877], ["La", 0.3971, 0.3345, 0.531], ["O", 0.8526, 0.5512, 0.887], ["O", 0.9768, 0.2968, 0.8404], ["La", 0.1448, 0.1657, 0.5299], ["O", 0.5817, 0.3026, 0.1854], ["O", 0.2142, 0.3659, 0.5781], ["O", 0.0451, 0.2433, 0.1], ["La", 0.1533, 0.8666, 0.3307], ["O", 0.5198, 0.6179, 0.9078], ["Ca", 0.3432, 0.8491, 0.613], ["O", 0.496, 0.8195, 0.0972], ["O", 0.5442, 0.0447, 0.2626], ["La", 0.7963, 0.9999, 0.9198], ["O", 0.5072, 0.5533, 0.2242], ["O", 0.7474, 0.6776, 0.1817], ["La", 0.671, 0.5063, 0.8489], ["O", 0.026, 0.7473, 0.175], ["O", 0.3324, 0.4825, 0.4052], ["La", 0.9018, 0.3643, 0.0144], ["O", 0.3143, 0.2151, 0.3842]]}, "structure_after_r2scan": {"lattice_angstrom": [[12.393, 0.279, -0.047], [0.279, 11.674, -0.132], [-0.047, -0.132, 11.574]], "sites_fractional": [["O", 0.4709, 0.2261, 0.882], ["Ca", 0.3369, 0.3542, 0.965], ["La", 0.6663, 0.4544, 0.5251], ["O", 0.2991, 0.9883, 0.2577], ["O", 0.7937, 0.8722, 0.6587], ["La", 0.6375, 0.2156, 0.9933], ["O", 0.9897, 0.8193, 0.4643], ["O", 0.7407, 0.6067, 0.6492], ["La", 0.9247, 0.3527, 0.3827], ["La", 0.4009, 0.6349, 0.0529], ["La", 0.582, 0.8222, 0.911], ["La", 0.3994, 0.0283, 0.4227], ["La", 0.4117, 0.3671, 0.2514], ["O", 0.986, 0.323, 0.5839], ["O", 0.2063, 0.2991, 0.8527], ["La", 0.8594, 0.2103, 0.6752], ["La", 0.895, 0.6974, 0.7267], ["La", 0.913, 0.0934, 0.1748], ["O", 0.9958, 0.9991, 0.8566], ["O", 0.9672, 0.0707, 0.5858], ["O", 0.5829, 0.4134, 0.7054], ["O", 0.216, 0.9555, 0.511], ["O", 0.504, 0.7872, 0.7293], ["La", 0.1414, 0.8866, 0.0006], ["O", 0.2611, 0.0389, 0.9734], ["La", 0.0723, 0.407, 0.7413], ["La", 0.4236, 0.0263, 0.1022], ["La", 0.8975, 0.7049, 0.0342], ["O", 0.7796, 0.5063, 0.3668], ["O", 0.4625, 0.8422, 0.478], ["La", 0.8496, 0.9513, 0.4847], ["O", 0.0332, 0.5229, 0.3654], ["La", 0.1897, 0.6632, 0.8177], ["La", 0.0827, 0.9335, 0.6795], ["O", 0.3005, 0.4778, 0.1248], ["La", 0.4581, 0.5847, 0.7288], ["O", 0.3466, 0.2235, 0.1291], ["O", 0.2275, 0.6957, 0.3409], ["La", 0.6814, 0.4942, 0.1889], ["O", 0.7388, 0.809, 0.4011], ["O", 0.3011, 0.6573, 0.632], ["O", 0.7823, 0.0322, 0.3073], ["O", 0.7587, 0.7469, 0.8854], ["La", 0.0964, 0.1568, 0.9124], ["La", 0.6333, 0.7752, 0.5718], ["O", 0.9653, 0.5255, 0.1136], ["O", 0.6119, 0.0083, 0.0125], ["O", 0.2175, 0.707, 0.0347], ["O", 0.4179, 0.1434, 0.6194], ["O", 0.7661, 0.2677, 0.5018], ["La", 0.6858, 0.8896, 0.2086], ["O", 0.0651, 0.602, 0.6728], ["La", 0.1349, 0.5784, 0.1847], ["La", 0.6641, 0.202, 0.3277], ["O", 0.8246, 0.1536, 0.008], ["O", 0.8349, 0.9108, 0.0827], ["O", 0.0175, 0.7595, 0.8785], ["O", 0.7143, 0.1431, 0.7893], ["O", 0.7178, 0.4097, 0.9996], ["O", 0.0404, 0.1813, 0.3518], ["O", 0.2256, 0.848, 0.7891], ["Ca", 0.5632, 0.2182, 0.7165], ["La", 0.4163, 0.661, 0.3842], ["O", 0.5368, 0.3281, 0.4281], ["O", 0.8181, 0.2864, 0.2303], ["La", 0.8881, 0.6712, 0.3379], ["Ca", 0.3269, 0.1305, 0.7956], ["La", 0.1883, 0.1613, 0.2156], ["O", 0.1623, 0.1018, 0.715], ["La", 0.17, 0.5658, 0.5002], ["O", 0.3378, 0.5391, 0.8717], ["O", 0.5354, 0.6052, 0.5286], ["O", 0.0839, 0.9924, 0.1645], ["La", 0.3765, 0.3309, 0.5409], ["O", 0.8923, 0.5334, 0.8588], ["O", 0.9607, 0.2837, 0.8328], ["La", 0.1336, 0.1796, 0.5298], ["O", 0.5832, 0.3097, 0.1734], ["O", 0.2016, 0.38, 0.5917], ["O", 0.045, 0.2383, 0.0944], ["La", 0.1365, 0.8716, 0.3338], ["O", 0.5482, 0.6253, 0.9159], ["Ca", 0.3447, 0.8423, 0.6351], ["O", 0.4737, 0.8226, 0.0741], ["O", 0.5403, 0.0442, 0.2807], ["La", 0.8128, 0.9852, 0.8931], ["O", 0.504, 0.5615, 0.2251], ["O", 0.7578, 0.6844, 0.1741], ["La", 0.7073, 0.5303, 0.843], ["O", 0.0189, 0.7452, 0.2074], ["O", 0.334, 0.4841, 0.4136], ["La", 0.9057, 0.363, 0.0214], ["O", 0.2946, 0.2163, 0.3987]]}, "run_times": ["r²SCAN and HSE06 on the channel's crystal in our DFT code (4 atoms): 11 s on 16 vCPUs (Intel Xeon).", "melt, quench and vibrations of the glass with PET-MAD, 6 runs (93 atoms): 1,670 to 1,795 s each on 4 vCPUs (AMD EPYC).", "r²SCAN relaxation of the glass in our DFT code, 6 runs (93 atoms): 299 to 1,258 s each on 16 vCPUs (AMD EPYC, Intel Xeon).", "levels of the glass in our DFT code, once with HSE06 and twice with dielectric-dependent PBE0, 6 runs (93 atoms): 325 to 815 s each on 16 vCPUs (AMD EPYC, Intel Xeon).", "melt and quench of the insulator on the channel with PET-MAD, 10 runs (275 atoms): 1,062 to 3,047 s each on 16 vCPUs (AMD EPYC).", "r²SCAN relaxation of the stack in our DFT code, 10 runs (365 atoms): 482 to 2,438 s each on 16 vCPUs (AMD EPYC, Intel Xeon)."]}